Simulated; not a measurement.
{"formula": "CuOsF7", "space_group": "Imma", "property": "Mössbauer parameters", "of": {"nucleus": "189Os"}, "method": {"name": "r²SCAN", "program": "dft", "known_error": "These runs use the DFT code's usual PAW data, as the ground state did."}, "notes": ["The parameters are for atoms at rest. Velocities are for the γ ray of 36.2 keV. They are calculated without the U, on the structure and in the magnetic order that r²SCAN+U gave. The coupling is eQVzz, for the ground level's tabulated quadrupole moment Q of +860 mb (Stone, IAEA, INDC(NDS)-0833, 2021).", "The hyperfine field rests on the calculated magnetic order, leaves out its orbital and dipolar parts, which can be as large, and isn't given as a value. It has hardly been tested at this nucleus, and may be several times off.", "The isomer shift is against a source of ¹⁸⁹Ir, from the density at the nucleus by a straight line that is fitted to the measured shifts of 5 sites. So few sites, none of them in an alloy, make the known error itself unsure, and three of them are complex ions, which we calculated in salts of our own choice. We haven't compared this nucleus's calculated couplings with measured ones.", "Spin–orbit coupling is left out, which can move the gradients at and beside Os. In our tests it moved some heavy elements' by next to nothing, and Bi's in Bi₂Se₃ by over half.", "The gradients are those of the magnetic state, whose order, uneven filling of the orbitals or slight distortion can give a site a gradient or an asymmetry that the structure's symmetry forbids.", "The gradient at Os depends on how its open d shell is filled, which spin–orbit coupling, left out here, can change. In our tests on four salts of Fe with nearly degenerate d orbitals, the splittings were mostly 1.6 to 3 times too large.", "The remaining notes are on the crystal's structure and ground state.", "With spin–orbit coupling a gap in r²SCAN+U is usually too narrow, so it needn't be nearer the real one than the gap without.", "The magnetic orders were compared without spin–orbit coupling, which is strong on Os, and can change which is lowest.", "r²SCAN+U can choose the wrong magnetic order, or give one to a crystal that really has none."], "caution": "The crystal's structure or ground state is in some doubt; see the notes after the results.", "values": {"sites": {"Os": {"isomer_shift_mm_per_s": 0.32, "quadrupole_coupling_mm_per_s": -15.91, "Vzz_1e21_V_per_m2": -22.3, "asymmetry": 0.23, "Vzz_axis": "towards a neighbouring F", "contact_hyperfine_field_T": null}}}, "structure": {"cell": {"a": 7.041, "b": 11.169, "c": 6.938}, "sites": [["Cu", "4c", 0.25, 0.25, 0.25], ["Os", "4a", 0, 0, 0], ["F", "4e", 0, 0.25, 0.3301], ["F", "8h", 0, 0.0291, 0.7354], ["F", "16j", 0.1893, 0.1195, 0.0366]], "relaxed_in": "r²SCAN+U (U = 3 eV on Cu)", "starting_structure": "a guess, made by putting other elements into another crystal's structure, and relaxing or resizing it with learned potentials"}, "ground_state": {"method": "r²SCAN+U", "program": "dft", "energy_above_hull_meV_per_atom": 4, "magnetic_order": "antiferromagnetic"}, "notes_on_the_results": {"notes": ["At Os the calculation gives a contact hyperfine field of size 133.2 T.", "By Löwdin's projections in the DFT code, Os's d orbitals hold 5.35 electrons, and dxy + dx²−y² − (dxz + dyz)/2 − dz² is −0.07, with z along the axis of Vzz. These counts move charge from anions to cations, so they compare only between sites with like neighbours, and to about 0.03 electron. A positive imbalance makes Vzz more positive, but uneven p orbitals, which aren't counted, often outweigh it.", "The remaining notes are on the crystal's structure and ground state.", "In rougher runs, whose k-points may differ, another magnetic order lies only 1.4 meV per Cu or Os atom above the one that is given, and has a gap in r²SCAN+U that is about 0.3 eV narrower.", "In its magnetic order, a distortion strains the crystal by up to 0.5% and shifts atoms by up to 0.02 Å, which is averaged out in the structure that is given.", "The electrons with a U may settle in several states, and this is the lowest that a search found in this cell.", "The crystal has moments on Os, which has no U, and in our tests on such compounds the gap in r²SCAN+U was typically a third of HSE06's."]}, "run_times": {"this_property": ["r²SCAN single point with electric field gradients (18 atoms, 144 k-points, spin-polarised): 5.4 min on 4 vCPUs (Intel Xeon).", "r²SCAN single point, 3 runs (18 atoms, spin-polarised): from 23 s (32 k-points) to 76 s (144 k-points) on 16 vCPUs (Intel Xeon), summing to 2.9 min.", "Together these used 68 vCPU-minutes."]}}